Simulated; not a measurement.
{"formula": "Zr2Mn2C3", "space_group": "C2/m", "property": "altermagnetism and spin splitting", "method": {"name": "r²SCAN", "program": "dft", "known_error": "Its classing of a given order agreed with a second analysis for all 137 antiferromagnets in our tests, so it is as sure as the calculated order and structure."}, "notes": ["In the calculated order, spins are opposed in all of the Mn–Mn pairs at 2.61 Å and in none at 3.19 Å. The real crystal's pattern can be another.", "The remaining notes are on the crystal's structure and ground state.", "A non-collinear magnetic order, of which none was calculated, may be lower.", "r²SCAN can give a metal moments that are too large, or that the real one lacks, and can choose the wrong order."], "caution": "The crystal's structure or ground state is in some doubt; see the notes after the results.", "structure": {"cell": {"a": 10.512, "b": 3.188, "c": 5.296, "beta": 108.49}, "sites": [["Zr", "4i", 0.3864, 0, 0.6907], ["Mn", "4i", 0.1536, 0, 0.8669], ["C", "2a", 0, 0, 0], ["C", "4i", 0.2703, 0, 0.2485]], "relaxed_in": "r²SCAN", "starting_structure": "a calculated one from the Open Quantum Materials Database"}, "values": {"is_altermagnet": false, "largest_spin_moment_within_a_sphere_μB": 1.99}, "ground_state": {"method": "r²SCAN", "program": "dft", "energy_above_hull_meV_per_atom": 156, "magnetic_order": "antiferromagnetic"}, "notes_on_the_results": {"notes": ["It isn't an altermagnet, since a translation takes one spin's atoms to the other's, which makes the two spins' bands the same at every k-point. None of the orders that were searched is one.", "The remaining notes are on the crystal's structure and ground state.", "Against the structure on which the magnetic orders were first compared, the lowest one's relaxation strains the crystal by up to 1.8% and shifts atoms by up to 0.09 Å."]}}